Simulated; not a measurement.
{"formula": "Na2HfSnSe4", "space_group": "P2/m", "property": "Bader charges", "method": {"name": "r²SCAN+rVV10, with Bader's analysis of the density", "program": "our DFT code", "known_error": "In our tests on over 100 crystals, our DFT code's and VASP's mean charges of an element differed by 0.01 e in the median, and by about 0.3 e at most, in perchlorates, where our DFT code's match a calculation with all the electrons."}, "notes": ["Sites are numbered by element in the order of the structure's list, and are given only where an element's atoms differ by 0.05 e or more.", "A Bader charge is not an oxidation state: in a salt it's usually smaller, and in an alloy it also counts how the atoms share the space.", "Our own script averages the atoms' charges, and gives any maximum of the density on a bond between two like atoms of a non-metal or metalloid to those atoms.", "Electrons between the atoms, as in an electride, count as an atom's unless the density has a maximum there.", "The values leave out spin–orbit coupling."], "caution": "The crystal's structure or ground state is in some doubt; see the notes after the results.", "values": {"mean_charges_e": {"Na": 0.86, "Hf": 2.08, "Sn": 0.99, "Se": -1.2}, "charges_of_unlike_sites_e": {"Se1": -1.23, "Se2": -1.17}, "mean_basin_volumes_Å3": {"Na": 9.6, "Hf": 13.9, "Sn": 21.9, "Se": 35.0}}, "structure": {"cell": {"a": 7.117, "b": 3.995, "c": 7.219, "beta": 108.12}, "sites": [["Na", "1a", 0, 0, 0], ["Na", "1f", 0, 0.5, 0.5], ["Hf", "1e", 0.5, 0.5, 0], ["Sn", "1g", 0.5, 0, 0.5], ["Se", "2m", 0.2786, 0, 0.7786], ["Se", "2n", 0.2704, 0.5, 0.229]], "relaxed_in": "r²SCAN+rVV10", "starting_structure": "a calculated one from the Alexandria database"}, "ground_state": {"method": "r²SCAN+rVV10", "program": "our DFT code", "energy_above_hull_meV_per_atom": 46, "magnetic_order": "none"}, "notes_on_the_results": {"notes": ["The remaining notes are on the crystal's structure and ground state.", "The ground state's bands, in r²SCAN+rVV10, touch or overlap only slightly, and that functional can close a real gap."]}, "run_times": {"this_property": ["Our DFT code, r²SCAN+rVV10 single point with Bader charges (8 atoms, 432 k-points): 22 s on 16 vCPUs (Intel Xeon)."]}}